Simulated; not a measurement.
{"formula": "SrSc2S4", "space_group": "Pnma", "property": "vacancy", "of": {"defect": "Sr vacancy", "charge": 0}, "method": {"name": "r²SCAN supercell, relaxed in a fixed cell", "program": "dft", "known_error": "In 25 pure metals the vacancy's energy was 0.3 eV from the measured one on average and up to 1.1 eV off, and five vacancies other than O's in compounds with a gap were 0.2 to 1.1 eV too low; no alloy or metallic compound was checked, and of magnetic compounds only two oxides, whose O vacancies were 0.3 and 0.9 eV too high."}, "notes": ["It is in a supercell of 84 atoms that repeats every 11.4 Å.", "In the compound the chemical potential of Sr is at most its element's, and wherever it is lower, the vacancy costs less by as much.", "This functional tends to spread holes that may really be localised, with a distortion and a deep level, and no starting structure was made to localise a single one.", "Only the neutral defect was calculated, though in a crystal with a gap a charged one may cost less.", "The remaining notes are on the crystal's structure and ground state.", "The gap in r²SCAN is typically 20 to 30% too narrow, by our tests."], "caution": "Some of these results are doubtful; see the notes after them.", "values": {"formation_energy_with_its_atom_put_in_its_element_eV": 6.91, "the_same_with_no_atom_moved_eV": 7.44, "element_as": "fcc Sr (space group Fm-3m, ferromagnetic in r²SCAN, unlike the real metal; the moments lower that metal by about 8 meV per Sr atom)", "change_of_net_moment_muB": 0.0}, "structure": {"cell": {"a": 11.692, "b": 3.793, "c": 13.707}, "sites": [["Sr", "4c", 0.2392, 0.25, 0.1661], ["Sc", "4c", 0.0598, 0.25, 0.3903], ["Sc", "4c", 0.0811, 0.25, 0.9014], ["S", "4c", 0.0863, 0.25, 0.5747], ["S", "4c", 0.2964, 0.25, 0.8398], ["S", "4c", 0.3777, 0.25, 0.5269], ["S", "4c", 0.4721, 0.25, 0.2844]], "relaxed_in": "r²SCAN", "starting_structure": "a measured one from the Crystallography Open Database"}, "ground_state": {"method": "r²SCAN", "program": "dft", "energy_above_hull_meV_per_atom": 0, "magnetic_order": "none"}, "notes_on_the_results": {"notes": ["Relaxing moves the nearest atoms: 8 S by 0.02 to 0.14 Å outwards.", "The crystal's gap in r²SCAN is 1.72 eV, and the vacancy leaves 2.0 holes in the valence band or near it. Electrons or holes crowd the band of so small a cell, and an estimate of that, 0.33 eV, has been taken off the energy. Even so, the vacancy's energy can lie 0.5 eV from a lone one's.", "A learned potential (PET-OMat) gave DFT its first guess, and found no other low minimum by pushing the atoms around this vacancy. Four further starting structures for DFT had a new bond between two of the vacancy's anions. Those gave no clearly lower form. Also relaxed: the same site from a starting structure with bonded anions, 0.07 eV higher, but 0.27 eV lower without our estimates for crowded bands (its largest move is S's 1.16 Å and its shortest new contact is S–S at 2.10 Å); the same site from a starting structure with bonded anions, 0.47 eV higher (its largest move is S's 0.86 Å and its shortest new contact is S–S at 2.11 Å); the same site from a starting structure with bonded anions, 0.80 eV higher (its largest move is S's 0.88 Å and its shortest new contact is S–S at 2.11 Å). A hybrid might put the form with bonded anions lowest, since a functional without exact exchange favours holes that are spread out. HSE with 34.5% exact exchange and spin–orbit coupling puts the Te–Te pair of CdTe's Cd vacancy 0.52 eV under the tetrahedral form (Kavanagh et al., arXiv:2103.00984)."]}, "run_times": {"this_property": ["The learned potential PET-OMat, relaxations of a supercell with a vacancy (83 atoms, 1 defect position): 38 s on 16 vCPUs (AMD EPYC).", "r²SCAN relaxation in a fixed cell, 6 runs (4 k-points): from 30 s (83 atoms, 9 steps) to 2.1 min (83 atoms, 7 steps) on 16 vCPUs, summing to 6.8 min.", "r²SCAN single point, 13 runs (83 atoms): from 22 s to 90 s (both of those: 8 k-points) on 16 vCPUs, summing to 11 min.", "r²SCAN single point, 2 runs (28 atoms): 8 s (12 k-points) and 12 s (24 k-points) on 4 vCPUs (AMD EPYC).", "Together these used 5.0 vCPU-hours.", "Its runs, timed or not, include those on the perfect crystal, but not any shared ones behind its element's energy."]}}